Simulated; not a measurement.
{"material": "amorphous Si₂N₂O", "defect": "Br in place of N", "method": "These results are calculated by density functional theory, in the hybrid HSE06 unless a key names another functional. The film is modelled by 6 periodic cells, with no surface, which were chosen from 32 for a low energy, a wide gap and few dangling bonds. First the learned potential PET-MAD-S 1.6 quenched 1 from the melt at about 60 K/ps, with springs to keep hot anions from pairing; learned NEP potentials quenched 5 from the melt at about 4 K/ps and a chosen density, with springs against gas molecules, and the learned PET-MAD-S 1.6 annealed those. r²SCAN then aged each by keeping whichever of over 100 local disturbances lowered it, and r²SCAN+rVV10 relaxed it to zero stress. Plain r²SCAN then relaxed its atoms once more. Each site is a random N atom of a cell. The film only relaxes about the defect, and isn't melted or annealed with it, so an impurity that was there during growth may be bonded otherwise. Our plane-wave PAW DFT code relaxed each charge at fixed volume and spin, first in r²SCAN (500 eV) from distorted starts and from the neighbouring charges' structures, and then in HSE06 (450 eV) from the best of those, at the k-point (¼, ¼, ¼), with Γ too for the band edges. Spin–orbit coupling and zero-point motion are left out. Charged cells have Kumagai and Oba's correction, and vertical levels that of Gake et al., both in our own code, with the film's dielectric constants from perturbation theory in r²SCAN, at Γ in one to three of its cells.", "known_error": "In our tests, mostly on vacancies, H and main-group guests in oxides and nitrides, a site's thermodynamic level in HSE06 moved by 0.05 eV in VASP at the same structures (root mean square), by 0.2 in a cell four times as large, and by 0.2 with 60% more starts, which moved a mean of six sites by 0.1. Most hardly moved, and a few by 1 eV or more. Those starts moved HSE06's vertical levels by 0.4 eV, and formation energies in both HSE06 and r²SCAN by 0.2, apart from two sites in Si₃N₄. Where we compared them, HSE06's gaps of such cells lay from about 1.5 eV under measured ones (SiO₂ and AlN) to about 1 over (Nb₂O₅), so whether a level near an edge is in a real film's gap isn't settled.", "check_against_measurements": "We found no measured level of an identified defect in an amorphous nitride. In HSE06, eleven vertical levels in amorphous oxides were 0.9 eV from measured absorption, photoemission and detrapping energies (root mean square), which misses our bar of 0.6, though an absorption also has the attraction that these leave out. The error in a change was 1.2 eV, against 2.1 for predicting none. HSE06's thermodynamic levels in two silicate glasses failed against redox potentials in melts: under 80% of pairs were in order, and changes were worse than predicting none. A melt compensates each charge and these cells don't, and the errors follow the defect's charge, by about 1 eV for each unit.", "warnings": ["Some of these results are doubtful; see the notes after them."], "definitions": "A level is the Fermi level at which two relaxed charges are equal in energy, whatever barrier lies between them. A vertical level keeps the atoms of its first charge, and has no attraction between electron and hole. Each method's edges are its own highest filled and lowest empty levels of the same cell with nothing added. They can be tail states, and they and the film's own traps can lie on the miscoordinated atoms that a fast quench leaves. U is the level at which a charge gains an electron less that at which it loses one. It is given only at sites where every carrier is on or beside the defect, so its mean needn't be the difference of the mean levels. A carrier counts as spread if under about half of it lies in a sphere of 15 atoms' volume. So small a cell can't hold a shallow, hydrogen-like state. A state with no unpaired electron is spin-restricted. Each method has its own state of each charge, which is the lowest that it found, except that one with a spread carrier has to be 0.7 eV lower to count, and one with a carrier trapped elsewhere 0.5 eV. Charges that weren't tried can be lower, as the film itself can trap further carriers. A bond is any contact within 0.45 Å of the covalent radii's sum that no third atom bridges at over 80°. Formation energies have the Fermi level at the method's own valence edge, and exchange atoms with solid Br₂ and N₂ molecules. They leave out what the glass itself gained, where undoing the defect shows a gain. An atom's spin or share is that in its Voronoi cell.", "charges_tried": ["+2", "+1", "0", "−1"], "site": "2 of 6", "place_angstrom": [10.69, 3.6, 8.2], "bonds_of_the_N_that_was_there_in_r2scan": "Si at 1.66, Si at 1.74, Si at 1.74 Å", "the_host_cells_atoms_by_number_of_bonds_in_r2scan": {"N": {"3": 44}, "O": {"2": 21, "3": 1}, "Si": {"4": 43, "5": 1}}, "structure_before_relaxing_made_from_the_r2scan_host": {"lattice_angstrom": [[11.263, -0.016, 0.034], [-0.017, 10.903, 0.056], [0.034, 0.056, 10.665]], "positions_angstrom": {"N1": [6.02, 0.72, 3.54], "N2": [8.65, 7.94, 7.77], "N3": [4.71, 7.51, 4.01], "N4": [7.74, 3.04, 8.18], "N5": [6.32, 3.41, 5.76], "N6": [2.37, 7.29, 5.45], "N7": [6.5, 10.7, 0.97], "N8": [9.62, 5.68, 1.91], "N9": [6.73, 6.62, 5.93], "N10": [1.25, 10.53, 1.09], "N11": [2.36, 8.03, 0.31], "N12": [1.79, 3.39, 8.07], "N13": [4.74, 6.95, 9.86], "N14": [2.64, 7.97, 8.29], "N15": [6.69, 5.69, 8.48], "N16": [4.61, 8.49, 6.54], "N17": [7.08, 6.24, 0.83], "N18": [3.99, 10.61, 2.2], "N19": [11.16, 1.14, 9.6], "N20": [6.16, 3.87, 10.51], "N21": [10.05, 3.63, 3.53], "N22": [0.13, 8.1, 6.72], "N23": [7.45, 0.67, 6.04], "N24": [9.88, 1.01, 4.5], "N25": [3.45, 3.3, 0.99], "N26": [0.91, 2.76, 0.24], "N27": [10.05, 10.53, 7.37], "N28": [9.3, 9.41, 5.38], "N29": [0.41, 9.38, 9.29], "N30": [7.08, 8.58, 10.02], "N31": [9.05, 10.04, 9.87], "N32": [0.37, 3.45, 5.36], "N33": [3.88, 5.75, 7.33], "N34": [4.93, 4.99, 4.56], "N35": [2.87, 6.47, 2.73], "N36": [0.07, 6.18, 4.13], "N37": [4.34, 9.75, 10.13], "N38": [4.14, 2.52, 3.79], "N39": [4.3, 4.11, 8.98], "N40": [4.5, 10.82, 5.25], "N41": [9.05, 2.83, 6.14], "N42": [6.81, 9.15, 4.66], "N43": [0.33, 7.7, 1.61], "O44": [0.87, 5.58, 6.73], "O45": [2.13, 9.99, 6.81], "O46": [8.67, 4.71, 10.08], "O47": [5.34, 8.25, 1.4], "O48": [2.15, 9.01, 3.32], "O49": [10.62, 1.09, 1.84], "O50": [9.45, 7.24, 10.31], "O51": [1.65, 5.37, 0.57], "O52": [4.24, 11.06, 7.78], "O53": [6.55, 0.19, 8.98], "O54": [9.15, 7.69, 3.39], "O55": [7.66, 3.94, 2.01], "O56": [3.64, 3.22, 6.32], "O57": [5.13, 4.85, 2.14], "O58": [8.9, 5.35, 7.1], "O59": [8.79, 10.11, 2.89], "O60": [8.21, 1.54, 2.19], "O61": [2.38, 0.68, 3.57], "O62": [4.5, 1.57, 9.88], "O63": [5.68, 2.27, 1.63], "O64": [7.86, 5.13, 4.17], "O65": [1.39, 3.97, 2.74], "Si66": [9.17, 3.78, 7.54], "Si67": [4.98, 9.83, 1.1], "Si68": [5.76, 7.96, 5.31], "Si69": [3.78, 10.08, 6.59], "Si70": [7.27, 4.25, 9.29], "Si71": [7.35, 10.28, 10.2], "Si72": [10.47, 6.95, 2.75], "Si73": [2.31, 10.43, 2.49], "Si74": [4.16, 0.69, 3.67], "Si75": [7.44, 2.35, 6.53], "Si76": [3.55, 8.22, 9.74], "Si77": [7.74, 6.49, 7.34], "Si78": [1.84, 6.79, 1.35], "Si79": [8.65, 8.37, 9.45], "Si80": [8.77, 5.95, 0.44], "Si81": [2.97, 7.76, 3.92], "Si82": [6.52, 4.7, 1.21], "Si83": [4.6, 3.12, 10.29], "Si84": [6.26, 10.78, 5.0], "Si85": [4.7, 3.4, 5.12], "Si86": [1.82, 3.86, 1.15], "Si87": [3.39, 7.29, 6.86], "Si88": [8.44, 8.99, 4.02], "Si89": [8.8, 4.58, 2.96], "Si90": [10.44, 10.63, 9.03], "Si91": [3.3, 4.08, 7.65], "Si92": [0.54, 2.77, 9.19], "Si93": [6.69, 1.04, 2.08], "Si94": [9.17, 0.13, 5.87], "Si95": [4.92, 0.19, 9.16], "Si96": [4.42, 5.98, 3.3], "Si97": [4.96, 5.7, 8.7], "Si98": [6.57, 5.06, 5.15], "Si99": [0.39, 1.11, 0.57], "Si100": [9.43, 0.71, 2.86], "Si101": [6.05, 7.44, 0.16], "Si102": [0.29, 4.42, 3.88], "Si103": [0.62, 4.0, 6.96], "Si104": [0.92, 8.96, 0.34], "Si105": [0.73, 6.83, 5.68], "Si106": [1.29, 8.92, 7.8], "Si107": [9.85, 8.82, 6.84], "Si108": [4.48, 3.11, 2.29], "Si109": [10.15, 2.64, 4.91], "Br110": [10.69, 3.6, 8.2]}}, "gap_in_hse06_ev": 4.63, "gap_in_r2scan_ev": 3.67, "levels": [{"charges": "+2/+1", "above_valence_edge_in_hse06_ev": 1.35, "below_conduction_edge_in_hse06_ev": 3.27, "above_valence_edge_in_r2scan_ev": 0.54, "notes_on_hse06": ["Here a carrier lies mainly on the film's atoms beyond the defect's first neighbours at charge +1, in a trap that the film has anyway or that the defect made."]}, {"charges": "+1/0", "above_valence_edge_in_hse06_ev": 0.31, "below_conduction_edge_in_hse06_ev": 4.32, "above_valence_edge_in_r2scan_ev": -0.19, "notes_on_hse06": ["Here a carrier lies mainly on the film's atoms beyond the defect's first neighbours at charge +1, in a trap that the film has anyway or that the defect made."]}, {"charges": "0/−1", "above_valence_edge_in_hse06_ev": 3.49, "below_conduction_edge_in_hse06_ev": 1.14, "above_valence_edge_in_r2scan_ev": 2.64, "notes_on_hse06": ["Here the spin changes on the atoms beside the Br, and hardly on the Br itself."]}, {"charges": "+2/0", "above_valence_edge_in_hse06_ev": 0.83, "below_conduction_edge_in_hse06_ev": 3.8, "above_valence_edge_in_r2scan_ev": 0.17}], "vertical_levels": [{"from_charge": "−1", "to_charge": "0", "above_valence_edge_in_hse06_ev": 1.92, "below_conduction_edge_in_hse06_ev": 2.7}], "states_in_hse06": [{"charge": "+2", "unpaired_electrons": 0, "lowest_of_the_charges_tried_at_fermi_levels": "below 0.83 eV", "formation_energy_in_r2scan_ev": 3.12, "correction_included_in_hse06_ev": 1.36, "bonds_of_the_added_Br": "Si at 2.26, Si at 2.35 Å", "other_minima": [{"uncorrected_energy_over_this_in_hse06_ev": 0.33, "unpaired_electrons": 0}], "unpaired_electrons_tried_in_either_method": [0], "starts": {"HSE06": 2, "r²SCAN": 8}, "largest_force_ev_per_angstrom": 0.011, "relaxed_positions_of_atoms_that_moved_over_0.15_angstrom": {"N12": [1.83, 3.14, 7.93], "N22": [0.14, 7.9, 6.75], "N26": [1.1, 2.62, 0.22], "N32": [0.53, 3.18, 5.07], "N41": [9.19, 2.81, 6.21], "O44": [1.19, 5.26, 6.44], "O46": [8.55, 4.75, 10.23], "O56": [3.27, 3.54, 6.14], "O58": [8.84, 5.44, 6.94], "Si66": [9.13, 3.94, 7.43], "Si91": [3.29, 4.22, 7.74], "Si92": [0.8, 2.58, 9.22], "Si103": [1.47, 3.66, 6.31], "Si105": [0.82, 6.69, 5.64], "Br110": [10.79, 4.49, 8.86]}}, {"charge": "+1", "unpaired_electrons": 1, "carriers": "some trapped elsewhere in the film", "formation_energy_in_r2scan_ev": 3.66, "correction_included_in_hse06_ev": 0.48, "bonds_of_the_added_Br": "Si at 2.30, Si at 2.53 Å", "shortest_new_or_shortened_unbridged_contacts_between_the_films_cations": ["Si66–Si103 at 2.64 Å"], "atoms_with_most_spin": [{"atom": "Si103", "spin": 0.29, "from_the_added_atom_angstrom": 2.9, "bonds": "O at 1.60, N at 1.67, N at 1.73, Si at 2.64 Å"}, {"atom": "Br110", "spin": 0.21}, {"atom": "Si66", "spin": 0.19, "from_the_added_atom_angstrom": 2.5, "bonds": "O at 1.62, N at 1.70, N at 1.75, Br at 2.53, Si at 2.64 Å"}, {"atom": "N41", "spin": 0.1, "from_the_added_atom_angstrom": 4.0, "bonds": "Si at 1.68, Si at 1.70, Si at 1.74 Å"}], "other_minima": [{"uncorrected_energy_over_this_in_hse06_ev": 0.07, "unpaired_electrons": 1}, {"uncorrected_energy_over_this_in_hse06_ev": 1.16, "unpaired_electrons": 1, "carriers": "on or beside the defect"}], "unpaired_electrons_tried_in_either_method": [1], "starts": {"HSE06": 4, "r²SCAN": 21}, "largest_force_ev_per_angstrom": 0.012, "relaxed_positions_of_atoms_that_moved_over_0.15_angstrom": {"N4": [7.93, 3.13, 8.18], "N12": [1.66, 3.26, 7.94], "N26": [1.16, 2.58, 0.32], "N32": [0.45, 3.36, 5.2], "N39": [4.13, 4.13, 9.03], "O46": [8.45, 4.81, 10.23], "Si66": [9.31, 3.92, 7.44], "Si80": [8.66, 6.06, 0.53], "Si92": [0.77, 2.67, 9.33], "Si103": [0.6, 3.94, 6.76], "Br110": [10.81, 4.59, 9.36]}}, {"charge": "0", "unpaired_electrons": 0, "carriers": "on or beside the defect", "lowest_of_the_charges_tried_at_fermi_levels": "above 0.83 eV and below 3.49 eV", "formation_energy_in_r2scan_ev": 3.46, "bonds_of_the_added_Br": "Si at 2.25 Å", "shortest_new_or_shortened_unbridged_contacts_between_the_films_cations": ["Si66–Si103 at 2.35 Å"], "unpaired_electrons_tried_in_either_method": [0, 2], "starts": {"HSE06": 2, "r²SCAN": 26}, "largest_force_ev_per_angstrom": 0.02, "relaxed_positions_of_atoms_that_moved_over_0.15_angstrom": {"N4": [7.97, 3.11, 8.12], "N12": [1.56, 3.29, 7.97], "N26": [1.17, 2.59, 0.37], "N39": [4.1, 4.11, 9.01], "N41": [9.01, 2.9, 5.95], "O46": [8.5, 4.78, 10.15], "O51": [1.85, 5.31, 0.66], "Si66": [9.36, 3.88, 7.3], "Si86": [1.97, 3.81, 1.26], "Si91": [3.13, 4.1, 7.64], "Si92": [0.68, 2.83, 9.41], "Si103": [0.41, 3.95, 6.84], "Br110": [11.06, 4.88, 9.61]}}, {"charge": "−1", "unpaired_electrons": 1, "carriers": "on or beside the defect", "lowest_of_the_charges_tried_at_fermi_levels": "above 3.49 eV", "formation_energy_in_r2scan_ev": 6.1, "correction_included_in_hse06_ev": 0.12, "bonds_of_the_added_Br": "Si at 2.65 Å", "shortest_new_or_shortened_unbridged_contacts_between_the_films_cations": ["Si91–Si103 at 2.37 Å"], "atoms_with_most_spin": [{"atom": "Si92", "spin": 0.59, "from_the_added_atom_angstrom": 2.7, "bonds": "N at 1.79, N at 1.80, N at 1.83, Br at 2.65 Å"}], "unpaired_electrons_tried_in_either_method": [1], "starts": {"HSE06": 1, "r²SCAN": 22}, "largest_force_ev_per_angstrom": 0.029, "relaxed_positions_of_atoms_that_moved_over_0.15_angstrom": {"N12": [-0.34, 3.28, 7.94], "N19": [10.88, 1.14, 9.84], "N20": [6.01, 3.9, 10.39], "N39": [3.98, 4.16, 8.94], "O44": [0.63, 5.61, 6.64], "O49": [10.73, 1.04, 2.03], "O50": [9.28, 7.38, 10.46], "O51": [2.01, 5.32, 0.7], "Si66": [9.33, 3.74, 7.51], "Si83": [4.44, 3.15, 10.2], "Si91": [3.13, 4.25, 7.45], "Si92": [-0.3, 2.98, 9.71], "Si103": [0.84, 4.02, 6.89], "Br110": [11.32, 5.59, 9.6]}}], "notes_on_the_results": {"warnings": ["In Si₃N₄, in both HSE06 and r²SCAN, a longer search lowered a few sites of defects in place of N by 2 eV or more, as the network rebonded about them, so these formation energies are the least settled."]}}